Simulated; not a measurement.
{"formula": "Bi4V2O11", "space_group": "P-1", "property": "Seebeck coefficient against doping and temperature", "of": {"carriers": "electrons"}, "method": {"name": "Boltzmann equation at a constant relaxation time, on r²SCAN's bands with spin–orbit coupling", "program": "The DFT code and BoltzTraP2 26.3.1", "known_error": "In our only tests with gaps over 1 eV in r²SCAN, on three oxides and TiCoSb, whose gaps reach 2.2 eV, it fell short of all 14 measured coefficients, typically by a third."}, "notes": ["BoltzTraP2 interpolated the bands from 258 k-points that symmetry leaves distinct, and misses further points near the edges by about 1 meV.", "Each mass is that of one parabolic band with as many electrons and the same conductivity or Seebeck coefficient.", "The values without an axis are for grains of all orientations side by side. In so low a symmetry the axes are the conductivity's principal ones, which are found anew at each doping and temperature.", "While one sign of carrier conducts, the coefficient depends on how the relaxation time changes with energy, and not on its length. The second set of values has scattering in proportion to the density of states, which in doped crystals missed measurements by more, nearly always falling short, and sometimes had the wrong sign.", "The highest power factor is sought among the dopings of 10¹⁷ to 10²¹ per cm³ that give the coefficient the carriers' own sign, and leave the Fermi level within 0.5 eV of the gap.", "Doping only moves the Fermi level in the static crystal's bands, which is crude at 10²¹ per cm³. Phonon drag and polarons are left out, and whether the crystal can be so doped or so heated isn't calculated."], "caution": "The crystal's structure or ground state is in some doubt; see the notes after the results.", "structure": {"cell": {"a": 5.675, "b": 5.665, "c": 8.167, "alpha": 72.41, "beta": 86.84, "gamma": 85.68}, "sites": [["Bi", "2i", 0.2508, 0.4685, 0.6642], ["Bi", "2i", 0.2617, 0.085, 0.346], ["V", "2i", 0.2283, 0.7528, 0.0264], ["O", "1a", 0, 0, 0], ["O", "2i", 0.0168, 0.7629, 0.4939], ["O", "2i", 0.1142, 0.4876, 0.1516], ["O", "2i", 0.3386, 0.7291, 0.8324], ["O", "2i", 0.4376, 0.8053, 0.1438], ["O", "2i", 0.4877, 0.2574, 0.4879]], "relaxed_in": "r²SCAN", "starting_structure": "a calculated one from the Alexandria database"}, "values": {"net_doping_per_cm3": [1e+18, 1e+19, 1e+20, 1e+21], "seebeck_coefficient_microvolt_per_K": {"300 K": [-564, -369, -200, -66], "600 K": [-677, -479, -285, -104], "900 K": [-718, -520, -322, -128]}, "seebeck_coefficient_with_scattering_by_density_of_states_microvolt_per_K": {"300 K": [-454, -259, -94, -34], "600 K": [-581, -384, -197, -53], "900 K": [-647, -449, -254, -77]}, "seebeck_coefficient_by_axis_microvolt_per_K": {"best conducting": {"300 K": [-567, -373, -205, -70], "600 K": [-679, -481, -287, -111], "900 K": [-726, -528, -330, -134]}, "second": {"300 K": [-573, -382, -216, -65], "600 K": [-689, -491, -296, -102], "900 K": [-718, -520, -322, -125]}, "third": {"300 K": [-548, -350, -173, -58], "600 K": [-655, -457, -265, -96], "900 K": [-705, -507, -310, -121]}}, "conductivity_over_relaxation_time_1e18_per_ohm_m_s": {"300 K": [0.022, 0.22, 2.1, 16], "600 K": [0.017, 0.17, 1.7, 13], "900 K": [0.013, 0.13, 1.2, 10]}, "conductivity_over_relaxation_time_by_axis_1e18_per_ohm_m_s": {"best conducting": {"300 K": [0.025, 0.25, 2.3, 19], "600 K": [0.02, 0.2, 1.9, 16], "900 K": [0.015, 0.15, 1.5, 12]}, "second": {"300 K": [0.022, 0.22, 2.1, 19], "600 K": [0.019, 0.19, 1.9, 15], "900 K": [0.015, 0.15, 1.4, 11]}, "third": {"300 K": [0.02, 0.2, 1.7, 10], "600 K": [0.013, 0.13, 1.2, 8.3], "900 K": [0.0088, 0.088, 0.85, 6.4]}}, "fermi_level_above_the_conduction_band_bottom_eV": {"300 K": [-0.09, -0.03, 0.04, 0.16], "600 K": [-0.27, -0.15, -0.02, 0.14], "900 K": [-0.47, -0.29, -0.11, 0.1]}, "conductivity_mass_in_electron_masses": {"300 K": [1.3, 1.3, 1.4, 1.8], "600 K": [1.6, 1.7, 1.7, 2.2], "900 K": [2.2, 2.2, 2.3, 2.8]}, "seebeck_mass_in_electron_masses": {"300 K": [1.7, 1.8, 2.1, 2.2], "600 K": [2.1, 2.1, 2.1, 1.9], "900 K": [1.9, 1.9, 1.9, 1.6]}, "highest_power_factor_over_relaxation_time_1e10_W_per_m_K2_s": {"300 K": 10, "600 K": 19, "900 K": 20}, "doping_at_that_power_factor_per_cm3": {"300 K": 3e+20, "600 K": 4e+20, "900 K": 5e+20}, "seebeck_coefficient_at_that_power_factor_microvolt_per_K": {"300 K": -131, "600 K": -172, "900 K": -189}, "gap_of_these_bands_eV": 2.39}, "ground_state": {"method": "r²SCAN", "program": "dft", "energy_above_hull_meV_per_atom": 11, "magnetic_order": "none"}, "notes_on_the_results": {"notes": ["The bands have a gap of 2.39 eV, against a gap of 2.47 eV without spin–orbit coupling.", "Within 0.3 eV of their bottom, the conduction bands have minima at the zone-boundary point k = (0.5, 0, 0) (one valley), at the zone-boundary point k = (0, 0.5, 0.5) (one valley, 0.07 eV higher) and at the zone-boundary point k = (0, 0, 0.5) (one valley, 0.24 eV higher). Here k is in the reciprocal axes of the conventional cell. Valleys with a barrier of under 15 meV between them count as one.", "The remaining notes are on the crystal's structure and ground state.", "Such an estimate is often off by about 10 meV per atom. The estimate rests on a structure that a learned potential relaxed, and DFT didn't.", "Another structure of this formula, one from the Materials Project in space group P2_1/c, lies 5 meV per atom below the crystal.", "Without spin–orbit coupling, a wide gap in r²SCAN of an oxide of Bi is typically within about 10% of the measured edge of absorption."]}, "run_times": {"this_property": ["r²SCAN+SOC single point with band energies, 2 runs (17 atoms, 48 k-points): 41 s (bands at 99 k-points) and 83 s (bands at 191 k-points) on 16 vCPUs (AMD EPYC).", "BoltzTraP2, band interpolation and Boltzmann transport (17 atoms, 13 bands, 258 irreducible k-points): 4 s on 4 vCPUs (AMD EPYC).", "BoltzTraP2, band interpolation and search for valleys (17 atoms, 13 bands, 258 irreducible k-points): 2 s on 4 vCPUs (AMD EPYC).", "Together these used 33 vCPU-minutes."]}}